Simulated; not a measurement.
{"formula": "RbBeMnS3", "space_group": "Cmcm", "property": "magnetic ground state among collinear orders", "method": {"name": "r²SCAN", "program": "dft", "known_error": "On insulators without a U in our tests, it told rightly whether a magnet has a net moment or is an antiferromagnet in 124 of 135, missed measured ordered moments by 0.4 μB on average, and gave an order to 9 of 22 that really have none. Its competing phases and elements may have used any of our builds. Put on one zero, their energies agreed within 0.13 meV per atom in nine of ten, but about one magnetic run in fifty ended in another state."}, "notes": ["The moments are spins alone, and a site's is that within a sphere whose radius is about 0.4 of its atom's shortest bond."], "caution": "Some of these results are doubtful; see the notes after them.", "values": {"magnetic_order": "antiferromagnetic", "kind_of_order_is_decided_in_this_method": true, "net_moment_μB_per_formula_unit": 0.0, "site_moments_μB": {"Mn": [3.63, -3.63]}, "list_of_orders": [{"order": "the ground state's order (spins opposed in all of the Mn–Mn pairs at 3.52 Å, all at 5.02 Å and half at 7.47 Å)", "energy_meV_per_magnetic_atom": -66}, {"order": "spins opposed in none of the Mn–Mn pairs at 3.52 Å, all at 5.02 Å and all at 7.47 Å", "energy_meV_per_magnetic_atom": -41}, {"order": "spins opposed in none of the Mn–Mn pairs at 3.52 Å, all at 5.02 Å and none at 7.47 Å", "energy_meV_per_magnetic_atom": -41}, {"order": "spins opposed in all of the Mn–Mn pairs at 3.52 Å, none at 5.02 Å and half at 7.47 Å", "energy_meV_per_magnetic_atom": -29}, {"order": "parallel spins", "energy_meV_per_magnetic_atom": 0}]}, "structure": {"cell": {"a": 3.518, "b": 14.516, "c": 10.035}, "sites": [["Rb", "4c", 0, 0.2558, 0.25], ["Be", "4c", 0, 0.5235, 0.25], ["Mn", "4a", 0, 0, 0], ["S", "4c", 0, 0.9428, 0.25], ["S", "8f", 0, 0.3989, 0.5686]], "relaxed_in": "r²SCAN", "starting_structure": "a calculated one from the Open Quantum Materials Database"}, "ground_state": {"method": "r²SCAN", "program": "dft", "energy_above_hull_meV_per_atom": 23}, "notes_on_the_results": {"notes": ["By their coarse meshes of k-points, the list's energies can be several meV off.", "Spins are opposed in all of the Mn–Mn pairs at 3.52 Å and in all at 5.02 Å. The spins form alternating (112) layers, 2.8 Å apart. The pairs that S bridges at over 140° are Mn–S–Mn at 5.02 Å (143°), all opposed.", "This is the lowest state found from 19 collinear starts. The list's distances and energies, per Mn, are from rougher runs with fewer k-points, on one structure close to the final one. With the two compared states relaxed and with the full k-points, this state lies 16.7 meV per Mn below parallel spins. The list leaves out further states, from 0.0 up. In the list, the states at −29 and 0 are metals.", "Without a U, the gap in r²SCAN of a compound with moments on an open d shell can be several times too narrow."]}}